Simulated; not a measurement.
{"formula": "K2BiScTe4", "space_group": "P2/m", "property": "phonon spectrum", "method": {"name": "harmonic phonons by finite displacements in r²SCAN+rVV10", "program": "The DFT code for the forces and phonopy 4.13 for the interpolation, with our own scripts for the force constants and sums", "known_error": "In our tests of r²SCAN on insulators without moments, the highest optical frequency at Γ, without any longitudinal shift, was typically 1.3% from the measured one (91 crystals) and the entropy at 298 K 1.2% (62), with nine in ten within about 6 and 4%, but one soft polar mode was 30% too low."}, "notes": ["The force constants are from frozen waves at 8 distinct wavevectors, on a superlattice that is at least 8 Å across.", "The LO–TO splitting is from Born charges and ε∞ found by perturbation theory with r²SCAN.", "The optical frequencies at Γ are without the shift of the longitudinal modes.", "On a superlattice under 10 Å across the displacements may be off by 5% or more, since it has few of the long waves on which they rest.", "The sums over the modes are given whether or not the crystal survives to each temperature, and leave out anharmonicity and thermal expansion.", "An instability between the calculated wavevectors could be missed, as could a weak one to a uniform strain.", "The Debye temperature is that of a Debye spectrum with the same mean frequency, and can lie far from the usual one, which rests on the sound waves.", "The dispersion's lines are in the reciprocal axes of the conventional cell, and run from Γ up to the wave that doubles the primitive cell. A point with * is interpolated, which is least sure for the lowest branches, and can make a real mode imaginary. At ζ = 0 the longitudinal modes have their shift for that direction. On a superlattice under 10 Å across, a low mode with * can be off by half or more, as one was in our test of HfVGe.", "Wavevectors q are in the reciprocal axes of the conventional cell.", "The vibrations are calculated without spin–orbit coupling, which can shift them with such heavy atoms.", "The remaining notes are on the crystal's structure and ground state.", "Without spin–orbit coupling, the gap in r²SCAN+rVV10 of a compound of Pb, Bi or Po can be far wider than the real one, as it is in PbTe and Bi₂Te₃.", "With spin–orbit coupling a gap in r²SCAN+rVV10 is usually too narrow, so it needn't be nearer the real one than the gap without."], "values": {"has_imaginary_modes": false, "highest_frequency_cm-1": 223, "optical_frequencies_at_gamma_cm-1": [43, 46, 68, 73, 83, 86, 91, 92, 96, 106, 108, 114, 116, 119, 120, 122, 133, 144, 146, 190, 207], "highest_longitudinal_frequency_at_gamma_cm-1": 222, "frequencies_at_zone_boundary_cm-1": {"q = (1/2, 0, 1/2)": [29, 32, 36, 38, 50, 60, 70, 83, 84, 93, 107, 109, 111, 113, 114, 118, 119, 121, 123, 131, 146, 146, 202, 211], "q = (0, 0, 1/2)": [29, 30, 45, 51, 59, 67, 78, 79, 83, 88, 89, 94, 100, 100, 101, 112, 116, 126, 133, 136, 146, 168, 190, 210], "q = (1/2, 1/2, 1/2)": [35, 39, 45, 53, 72, 73, 79, 88, 88, 88, 94, 106, 108, 108, 114, 115, 117, 118, 130, 137, 143, 146, 191, 200], "q = (1/2, 0, 0)": [38, 43, 48, 49, 58, 67, 70, 77, 84, 85, 90, 92, 98, 102, 107, 118, 125, 126, 133, 145, 148, 150, 198, 223], "q = (0, 1/2, 0)": [39, 48, 56, 57, 72, 72, 77, 86, 91, 99, 105, 108, 108, 109, 111, 114, 118, 121, 121, 135, 145, 145, 188, 202], "q = (0, 1/2, 1/2)": [43, 56, 63, 67, 75, 76, 81, 82, 87, 89, 90, 92, 95, 112, 112, 118, 120, 124, 130, 140, 144, 147, 191, 199], "q = (1/2, 1/2, 0)": [43, 48, 57, 68, 75, 79, 83, 85, 87, 90, 92, 92, 95, 102, 106, 111, 116, 126, 132, 142, 144, 150, 190, 196]}, "dispersion_cm-1": {"(ζ, 0, 0)": {"ζ = 0": [0, 0, 0, 43, 46, 69, 73, 83, 88, 91, 92, 96, 106, 108, 116, 119, 120, 122, 133, 140, 146, 149, 199, 222], "ζ = 1/8*": [12, 13, 18, 44, 47, 69, 74, 81, 86, 90, 95, 100, 104, 107, 113, 118, 121, 123, 133, 141, 146, 149, 199, 222], "ζ = 1/4*": [24, 26, 36, 46, 50, 70, 73, 77, 81, 90, 97, 99, 103, 105, 107, 116, 123, 125, 133, 144, 146, 150, 198, 223], "ζ = 3/8*": [35, 35, 48, 51, 51, 69, 70, 78, 79, 90, 91, 97, 100, 101, 107, 117, 125, 126, 133, 145, 147, 151, 198, 223], "ζ = 1/2": [38, 43, 48, 49, 58, 67, 70, 77, 84, 85, 90, 92, 98, 102, 107, 118, 125, 126, 133, 145, 148, 150, 198, 223]}, "(0, ζ, 0)": {"ζ = 0": [0, 0, 0, 44, 46, 68, 83, 83, 86, 91, 94, 96, 106, 108, 114, 116, 120, 122, 123, 133, 144, 190, 191, 207], "ζ = 1/8*": [17, 22, 35, 49, 56, 66, 81, 82, 87, 89, 96, 98, 105, 109, 114, 116, 117, 120, 127, 132, 144, 189, 193, 199], "ζ = 1/4*": [31, 40, 54, 60, 67, 77, 77, 80, 81, 88, 100, 100, 104, 111, 113, 114, 117, 121, 128, 133, 144, 178, 188, 197], "ζ = 3/8*": [41, 46, 56, 61, 72, 73, 79, 79, 89, 99, 99, 105, 105, 110, 111, 115, 116, 124, 124, 135, 144, 156, 188, 201], "ζ = 1/2": [39, 48, 56, 57, 72, 72, 77, 86, 91, 99, 105, 108, 108, 109, 111, 114, 118, 121, 121, 135, 145, 145, 188, 202]}, "(0, 0, ζ)": {"ζ = 0": [0, 0, 0, 43, 46, 68, 73, 83, 86, 91, 92, 98, 106, 108, 115, 116, 119, 120, 127, 133, 146, 163, 193, 211], "ζ = 1/8*": [11, 11, 16, 44, 48, 69, 74, 80, 85, 91, 94, 98, 104, 107, 112, 115, 119, 121, 128, 133, 146, 164, 192, 211], "ζ = 1/4*": [20, 20, 30, 46, 52, 72, 74, 77, 82, 90, 96, 98, 100, 105, 108, 112, 118, 123, 131, 134, 146, 166, 191, 210], "ζ = 3/8*": [27, 27, 41, 49, 57, 69, 76, 80, 80, 90, 92, 96, 101, 101, 103, 111, 117, 125, 133, 136, 146, 168, 190, 210], "ζ = 1/2": [29, 30, 45, 51, 59, 67, 78, 79, 83, 88, 89, 94, 100, 100, 101, 112, 116, 126, 133, 136, 146, 168, 190, 210]}}, "density_of_states": {"bin_width_cm-1": 20, "percent_of_modes": [0, 4, 12, 13, 19, 22, 13, 6, 2, 7, 2, 0]}, "mean_frequency_cm-1": 104, "mean_frequency_by_element_cm-1": {"K": 111, "Bi": 72, "Sc": 166, "Te": 92}, "debye_temperature_of_the_mean_frequency_K": 199, "widest_gap_cm-1": 0, "zero_point_energy_meV_per_atom": 19.3, "vibrational_free_energy_meV_per_atom": {"50 K": 18, "100 K": 11, "200 K": -19, "298 K": -60, "600 K": -230, "1000 K": -516}, "vibrational_entropy_J_per_K_mol_atoms": {"50 K": 7.9, "100 K": 19.8, "200 K": 35.3, "298 K": 44.9, "600 K": 62.1, "1000 K": 74.8}, "isochoric_heat_capacity_J_per_K_mol_atoms": {"50 K": 13.1, "100 K": 20.5, "200 K": 23.7, "298 K": 24.3, "600 K": 24.8, "1000 K": 24.9}, "isochoric_specific_heat_at_298_K_J_per_g_K": 0.231, "mean_on_site_force_constant_N_per_m": {"K": 30, "Bi": 80, "Sc": 79, "Te": 72}, "rms_displacement_along_one_axis_at_298_K_Å": {"K": 0.144, "Bi": 0.115, "Sc": 0.113, "Te": 0.108}, "rms_displacement_along_one_axis_at_0_K_Å": {"K": 0.065, "Bi": 0.038, "Sc": 0.052, "Te": 0.041}, "rms_displacement_by_axis_at_298_K_Å": {"K": {"a": 0.149, "b": 0.146, "c": 0.138}, "Bi": {"a": 0.111, "b": 0.106, "c": 0.126}, "Sc": {"a": 0.11, "b": 0.109, "c": 0.119}, "Te": {"a": 0.11, "b": 0.105, "c": 0.109}}}, "structure": {"cell": {"a": 7.704, "b": 4.4, "c": 8.467, "beta": 107.2}, "sites": [["K", "1a", 0, 0, 0], ["K", "1e", 0.5, 0.5, 0], ["Bi", "1f", 0, 0.5, 0.5], ["Sc", "1g", 0.5, 0, 0.5], ["Te", "2m", 0.252, 0, 0.7097], ["Te", "2n", 0.2792, 0.5, 0.2975]], "relaxed_in": "r²SCAN+rVV10", "starting_structure": "a calculated one from the Alexandria database"}, "ground_state": {"method": "r²SCAN+rVV10", "program": "dft", "energy_above_hull_meV_per_atom": 8, "magnetic_order": "none"}, "notes_on_the_results": {"notes": ["The zone's boundary is listed only where a wave doubles the cell. The softest mode there has 51% of its kinetic energy on Te and 41% on Bi.", "The spectrum has no gap wider than 6 cm⁻¹."]}, "run_times": {"this_property": ["r²SCAN+rVV10 single point (8 atoms, 96 k-points): 34 s on 4 vCPUs (Intel Xeon).", "r²SCAN+rVV10 single point, 77 runs: from 8 s (8 atoms, 96 k-points) to 52 s (16 atoms, 48 k-points) on 16 vCPUs, summing to 32 min.", "r²SCAN DFPT permittivity and Born charges with their ground state (8 atoms, 54 k-points, 432-point k-mesh for the density and further k-points of its own for the field's response): 3.3 min on 16 vCPUs (Intel Xeon).", "phonopy, phonon spectrum and thermal properties from given force constants (8 atoms): 3 s on 4 vCPUs (Intel Xeon).", "phonopy, phonon density of states from given force constants (8 atoms): 2 s on 4 vCPUs (Intel Xeon).", "phonopy, phonon dispersion from given force constants (8 atoms): 2 s on 4 vCPUs (Intel Xeon).", "Together these used 9.4 vCPU-hours."]}}